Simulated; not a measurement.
{"formula": "MgMoO4", "space_group": "P2/c", "property": "the electronic and static permittivities, Born charges and optical vibrations at Γ", "method": {"name": "a repeat of the dielectric response, starting from the crystal as relaxed in r²SCAN", "program": "VASP 6.6.1", "run_in": "r²SCAN", "the_first_calculation_was_run_in": "r²SCAN", "as_run": ["VASP calculated the response to a field from finite fields, and the vibrations at Γ from displacements in r²SCAN, for the crystal as our DFT code relaxed it."], "by_quantity": ["birefringence: r²SCAN, of the electrons alone, at long wavelengths; in size", "refractive index: r²SCAN, of the electrons alone, at long wavelengths"], "the_first_calculation_in_general": "Perturbation theory gives the electronic permittivity and, except in most magnets, the Born charges. Where it can't take the ground state's functional, another stands in. Harmonic vibrations give the ions' part. Against measurements, r²SCAN's electronic permittivity was typically 5% off (HSE06's 2%), at worst 31% high or 66% low, and the top frequency 3%. Across 120 crystals, r²SCAN's static permittivity was typically 4% off below 20, and 21% above. Our DFT code gives the electrons' response and force constants. A repeat uses VASP. Our own scripts take slopes where runs give only forces or Berry phases, impose symmetry and sum rules, find the modes, and apply Gonze and Lee's formulas.", "caveats": ["VASP's response to a field is on a fixed k-mesh, and unlike our DFT code's has no test of its own error.", "This is the dense wolframite form. The usual form is in C2/m, and is calculated apart."]}, "notes": ["VASP calculated the response to a field from finite fields, and the vibrations at Γ from displacements in r²SCAN, for the crystal as our DFT code relaxed it.", "VASP's response to a field is on a fixed k-mesh, and unlike our DFT code's has no test of its own error. We set its finite fields up to 2.5 times as strong as those from which VASP warns of tunnelling."], "values": {"electronic_permittivity": 4.45, "static_permittivity": 14.3, "refractive_index": 2.109, "birefringence": 0.264, "lowest_optical_vibration_at_Γ_in_cm⁻¹": 112, "highest_vibration_at_Γ_without_the_longitudinal_shift_in_cm⁻¹": 905, "highest_vibration_at_Γ_with_the_longitudinal_shift_in_cm⁻¹": 925}, "structure": {"cell": {"a": 4.691, "b": 5.701, "c": 4.884, "beta": 89.98}, "sites": [["Mg", "2e", 0, 0.177, 0.25], ["Mo", "2f", 0.5, 0.6895, 0.25], ["O", "4g", 0.2438, 0.1217, 0.5975], ["O", "4g", 0.2836, 0.3931, 0.0591]], "relaxed_in": "r²SCAN", "starting_structure": "a calculated one from the Materials Cloud three-dimensional crystals database, as copied in the data set Massive Atomic Diversity"}, "notes_on_the_results": {"notes": ["Electronic permittivity ε∞, with the ions held: 4.25 along b, and from 3.98 to 5.11 in the plane of a and c, with a mean of 4.45. Well below the gap and above the vibrations, the mean gives a refractive index of 2.109, and the birefringence is 0.264.", "Born charges in e, as means over directions: Mg +2.69 (principal values +2.39, +2.47 and +3.21), Mo +5.55 (principal values +4.19, +5.26 and +7.19), O1 −1.98 (principal values −3.73, −1.22 and −0.98), O2 −2.14 (principal values −3.72, −1.75 and −0.93).", "Static permittivity, with the ions free and the cell held: 11.3 along b, and from 12.2 to 19.4 in the plane of a and c, with a mean of 14.3. Of the 9.84 that the ions add to the mean, 2.80 comes from the vibration at 245 cm⁻¹ (kinetic energy 79% O and 19% Mo), 1.20 from that at 585 cm⁻¹ (82% O and 18% Mo) and 0.92 from that at 362 cm⁻¹ (64% Mg and 30% O). The lowest vibration that adds 0.1 or more is at 183 cm⁻¹ (75% O and 21% Mg), and adds 0.91. The polar vibrations' mean frequency, weighted by what each adds and taken over inverse squares, is 287 cm⁻¹.", "Optical vibrations at Γ, without the longitudinal shift, run from 112 to 905 cm⁻¹, and number 33. The lowest one's kinetic energy is 78% Mo and 16% O, and the highest one's 92% O. With the field that a long polar wave brings, the highest frequency in any direction is 925 cm⁻¹, and that vibration's kinetic energy is 79% O and 19% Mo."]}, "run_times": {"this_calculation": ["VASP, r²SCAN finite-field permittivity and Born charges with their ground state (12 atoms, 100 k-points): 37 min on 16 vCPUs (AMD EPYC).", "VASP, r²SCAN forces in one displaced cell for Γ phonons, 18 runs (12 atoms, 108 k-points): 88 s to 2.4 min each on 16 vCPUs, summing to 34 min.", "Together these used 19 vCPU-hours."]}}